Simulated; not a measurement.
{"film": "amorphous In–Mg oxide (In:Mg = 5:1)", "defect": "an oxygen vacancy", "series": "Oxygen vacancies in amorphous In–Mg oxide (In:Mg = 5:1), from site to site", "method": "Plane-wave PAW DFT in our DFT code, at the one k-point (¼, ¼, ¼) and at the film's own fixed lattice. r²SCAN found the structures, with the middle of a smooth cutoff at 330 eV in the searches and then at 540 eV. HSE06, DD-PBE0 and HISS are single points at those structures, at 510 eV. DD-PBE0 has 1/ε∞ = 0.254 of exact exchange, by the film's calculated ε∞, and HISS is a double range-separated hybrid. An even number of electrons was relaxed without spin, and then tested for a lower magnetic state in r²SCAN, but in the hybrids only at saddles with a narrow gap. \"HSE06, relaxed\" is no single point, but has each structure converged again in HSE06. At each charge DFT relaxed starting structures about the site, and for a full shell that stayed there a learned potential proposed more. The lowest form at the site was taken, which needn't be the lowest in the cell. Where hops were searched, it then settled, step by step, into any lower minimum that it reaches with its electrons kept, either over less than 0.2 eV or, if that minimum is no hop away, by a way no higher than its lowest hop. Values are for the settled form unless they say otherwise. A vacancy lies at that O site of the perfect film which is left over when all O are matched to those by the least movement, so it can move while trapped electrons stay on some of the same metals. An ionised one often settles at another site, and its main level then includes that move. Annealing, which wasn't done, would let an ionised one find lower sites and the glass close up further about it, and so raise its levels. Where no other start held two electrons, some moved metals or an O by 1 to 3 Å to make room for them, and how fast such a form arises is unknown. A formation energy has the Fermi level at the conduction edge, counts O from ½O₂ and H from ½H₂ at rest, and has Kumagai and Oba's correction for a charge's images. A level (q/q′) is the Fermi level at which those charges tie. Levels are counted from the same method's conduction edge in the perfect cell, with its atoms at rest, so a negative one is in the gap and a positive one in the band. That edge is at Γ, from a 2×2×2 mesh. Electrons that spread over more than a quarter of the atoms are the band's, and give no value. Atoms' shares and charges, lengths and harmonic wavenumbers are r²SCAN's. A free energy adds the ideal gas and three modes for each atom that comes or goes, and no other change in the film's vibrations or edges. To see whether the glass itself had relaxed, each full shell's form was undone, with any missing O put back in the best of up to 25 holes. A form one hop away wasn't, and may include such a gain. It's the end of one of the lowest few hops, and others may end lower. A metal counts as bonded to O and to H within 2.65 and 2.45 Å for In and 2.65 and 2.45 Å for Mg. A bond to O is broken or made if it passes that by 0.15 Å on both sides. Coordinates are in Å from the O, the vacant site, the H or the middle of two H.", "film's_making": "The film is modelled by 6 cubic and periodic cells of 145 atoms, with no surface and no hydrogen of their own. They're fully oxidised (In at +3, Mg at +2), so no cation dopes them, and they have no carriers. A learned potential cooled each from a melt, at 30 K/ps from 1,900 to 700 K, at no pressure. Its cations began mixed at random, and cells so small can't show whether they would separate. 2 more of this film's cells were dropped for beginning to crystallise. r²SCAN relaxed the cells to zero pressure, though a cube keeps a shear stress, mostly of 1 to 2 GPa, and aged them: it put a vacancy (neutral, and +2) or a proton at each O, or a hydride beside each metal atom, relaxed, undid that and relaxed again, and kept forms that were over 0.04 eV lower with no O–O or metal–metal bond. A wider search can still find lower ones. A sputtered or ALD film isn't made so, and its structure may differ.", "known_errors": "A random sample of defects was repeated, across some tens of amorphous oxides of In or Sn with various other cations. At the same structures, 34 r²SCAN levels differed in VASP by 0.03 eV, and 70 formation energies by 0.05 (root mean squares; 2 and 4% of the gap). From each method's conduction edge, 136 levels lay on average 0.53 eV higher in r²SCAN than in the RPA with G₀W₀'s edge, and 0.38 higher in HSE06 (20 and 14% of G₀W₀'s gap). DD-PBE0's and HISS's differed from the RPA's by 2 and 4% of it (root mean squares), though their gaps are 19 and 23% wider. None of those was a one-electron level, or that of a hydroxyl's own search. The following tests are of the same methods in amorphous In–Ga–Zn oxides, and not in this film. At 34 sites r²SCAN's search was repeated with twice the effort and another seed. Of their 60 forms, 49 kept their energy within 0.05 eV. Seven came out lower, by up to 0.4 eV (about 30% of r²SCAN's gap), and four higher, by up to 0.75. Forms in five compositions were relaxed again in cells eight times as large, in r²SCAN at the lower cutoff and with no new search. Some bare vacancies then gave their electrons to the band, and fell by 0.4 to 1.5 eV (30% of r²SCAN's gap or more), so the small cell can hold forms that a film wouldn't. They were all three neutral ones whose filled level lay within 0.3 eV of the conduction edge, three of 13 from there to 0.7, and seven of nine at +1 within 0.6, but none of 13 deeper forms. With electrons kept at the defect, 39 levels moved by 0.05 eV (root mean square; 4% of that gap), and 81 formation energies by 0.06, but 20 others, in which more than five atoms move over 0.5 Å, by 0.18 (15%). Where the ionised vacancy barely stays at its site, how far it settles depends on the search. ", "lab_check": "Nothing that this method gives for defects in this film has been checked against measurements. Against six measured amorphous oxides with Sn or Mg, HSE06's gaps were on average 31% too narrow, and HISS's and DD-PBE0's 12 and 15% off (root mean squares). What follows is of the same method in oxides of In, Ga and Zn alone. We found no measured thermodynamic level or formation energy of this defect in an amorphous film, so those and their trends with composition are unchecked. In crystalline ZnO, each method makes the vacancy deep, with no stable +1 charge, as is observed. Its filled level's depth there was 32% (1.0 eV) less than its absorption peak's energy in HSE06, which misses our bar of 0.8 eV, and 9 to 11% less in DD-PBE0 and HISS. With no bar set, 53 neutral vacancies' filled levels in amorphous InGaZnO₄ were compared with the mean optical depths of states in two sorts of transistor, which were put down to vacancies only by comparison with DFT. On average HSE06's were 17 and 31% too shallow, DD-PBE0's 36 and 13% too deep, and HISS's within 15%. HSE06's gap of amorphous InGaZnO₄ is 21% under measured ones, and DD-PBE0's and HISS's are 8 to 9% over.", "cell": {"atoms": "In50 Mg10 O85", "side_Å": 12.32, "film's_density_g/cm³": 6.47}, "site": "cell 5, site 135 (In3Mg), an O that was chosen at random, apart from its cell's others", "that_O_in_the_perfect_film": {"its_metals_(and_how_many_O_each_has)": "In at 2.04 Å (5 O), Mg at 2.06 Å (6 O), In at 2.10 Å (5 O), In at 2.25 Å (6 O)", "Bader_charge_e": -1.36, "electron's_potential_energy_over_the_mean_at_O_eV": 0.08, "atoms_within_3.5_Å_xyz": "O 0.00 0.00 0.00; In -1.20 -1.08 1.24; Mg 0.35 -0.27 -2.01; In -0.01 2.10 -0.01; In 2.06 -0.42 0.78; O 0.77 -1.02 2.40; O 0.56 1.79 -2.01; O 2.19 1.67 0.33; O 2.41 -0.53 -1.36; O 0.25 -2.35 -1.69; O -1.66 -0.45 -2.54; O -2.15 2.22 -0.31; O -2.86 -1.43 -0.07; O -2.30 0.45 2.23; In -3.13 0.46 -1.37"}, "cell's_gap_eV": {"r²SCAN": 1.3, "HSE06": 2.19, "DD-PBE0": 2.91, "HISS": 3.08, "HSE06, relaxed": 2.23}, "calculated_static_permittivity_in_the_correction": 14.6, "charges": [{"charge": "+2", "starting_structures": "27", "has_settled_at_another_O_site": {"its_metals_(and_how_many_O_each_has)": "Mg at 2.02 Å (5 O), Mg at 2.04 Å (5 O), In at 2.08 Å (5 O), In at 2.23 Å (6 O)", "Bader_charge_e": -1.44, "electron's_potential_energy_over_the_mean_at_O_eV": 0.24}, "from_the_chosen_site_Å": 3.79, "film's_change": {"furthest_move": "O by 2.57 Å", "move_over_0.5_Å": "14 O, 1 Mg and 5 In", "bonds_broken": "10 In–O and 5 Mg–O", "bonds_made": "14 In–O and 3 Mg–O"}, "atoms_within_3.5_Å_xyz": "O 0.94 1.39 0.67; Mg -0.61 -1.40 -1.37; O -0.98 0.46 -1.82; Mg -0.16 0.55 2.18; O 1.49 -1.30 -1.11; In -0.29 2.15 -0.95; In 2.59 -0.32 0.54; O -2.12 -1.90 -0.01; O 1.65 -0.56 2.43; O -2.10 1.48 1.65; O -0.98 -1.08 2.88", "formation_energy_eV": {"r²SCAN": 1.47, "HSE06": 1.55, "DD-PBE0": 2.2, "HISS": 2.6, "HSE06, relaxed": 1.58}, "of_which_the_images'_correction_in_r²SCAN_eV": 0.24, "formation_energy_at_the_chosen_site,_before_it_settles_eV": {"r²SCAN": 2.47, "HSE06": 2.53, "DD-PBE0": 3.19, "HISS": 3.63, "HSE06, relaxed": 2.58}}, {"charge": "+1", "starting_structures": "3, of which 3 gave electrons to the conduction band", "no_form": "r²SCAN found none here, and the hybrids weren't tried."}, {"charge": "0", "starting_structures": "34, of which 9 gave electrons to the conduction band", "trapped_electrons": {"of_the_highest_filled_level": "In with 4 O has 18% (and gains 0.61 e), In with 4 O has 16% (and gains 0.47 e)", "closest_of_those_metals": "In–In at 2.98 Å, against 3.62 in the perfect film"}, "film's_change": {"furthest_move": "In by 0.33 Å"}, "atoms_within_3.5_Å_xyz": "In -1.03 -0.85 1.05; In -0.07 1.83 0.15; Mg 0.40 -0.29 -2.17; In 2.31 -0.44 0.85; O 0.54 1.70 -1.89; O 0.90 -0.98 2.30; O 2.35 -0.55 -1.30; O 2.21 1.60 0.37; O 0.26 -2.32 -1.70; O -1.61 -0.44 -2.55; O -2.18 2.22 -0.31; O -2.83 -1.37 -0.11; O -2.31 0.46 2.22; In -3.12 0.49 -1.40", "trapped_electrons'_Kohn–Sham_level_eV": {"r²SCAN": -0.43, "HSE06": -0.92, "DD-PBE0": -1.6, "HISS": -1.42, "HSE06, relaxed": -1.0}, "formation_energy_eV": {"r²SCAN": 3.47, "HSE06": 3.19, "DD-PBE0": 3.21, "HISS": 3.63, "HSE06, relaxed": 3.19}}], "level_(+2/0)_from_the_conduction_edge_eV": {"r²SCAN": 1.0, "HSE06": 0.82, "DD-PBE0": 0.51, "HISS": 0.51, "HSE06, relaxed": 0.8}, "stable_charge_at_the_conduction_edge,_before_any_hop": {"r²SCAN": "+2", "HSE06": "+2", "DD-PBE0": "+2", "HISS": "+2", "HSE06, relaxed": "+2"}, "those_methods_agree_on_it": true, "levels_with_every_charge_at_the_chosen_site_eV": {"(+2/0)": {"r²SCAN": 0.5, "HSE06": 0.33, "DD-PBE0": 0.01, "HISS": 0.0, "HSE06, relaxed": 0.3}}, "notes": ["At charge +2, the film doesn't go back once the defect is undone, but in r²SCAN stays 0.14 eV over where it began."], "note_on_the_runs": "A run of rough relaxations has up to four, with the time of all and the steps of the longest.", "run_times": ["rough r²SCAN relaxations of a search, in our DFT code, 42 runs (144 to 145 atoms): 46 to 1,944 s each on 4 vCPUs (AMD EPYC, Intel Xeon).", "relaxations with a learned potential, and not DFT, 2 runs (144 atoms): 6 to 9 s each on one shared H100.", "r²SCAN relaxation and single point, in our DFT code, 5 runs (144 to 145 atoms): 112 to 371 s each on 8 vCPUs (AMD EPYC, Intel Xeon).", "single points in HSE06, DD-PBE0, HISS, with the search for lower states, in our DFT code, 3 runs (144 atoms): 580 to 742 s each on 16 vCPUs (AMD EPYC).", "HSE06 relaxation and single point, in our DFT code, 2 runs (144 atoms): 331 to 358 s each on 16 vCPUs (AMD EPYC).", "HSE06 relaxation and single point, in our DFT code, 2 runs (144 to 145 atoms): 20 s each on one H100.", "the molecule O₂ in each method, in our DFT code (2 atoms): 59 s on one H200.", "r²SCAN force constants by finite differences, in our DFT code (145 atoms): 311 s on 8 vCPUs (Intel Xeon).", "single points in HSE06, DD-PBE0, HISS, with the search for lower states, in our DFT code (145 atoms): 58 s on one H100.", "single points in r²SCAN, HSE06, DD-PBE0, HISS, with the search for lower states, in our DFT code (145 atoms): 109 s on one H100.", "single points in HSE06, with the search for lower states, in our DFT code (145 atoms): 37 s on one H100."]}